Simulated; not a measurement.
{"formula": "Hf2N", "space_group": "Pnnm", "property": "relaxed structure and formation energy", "method": {"name": "r²SCAN", "program": "dft", "known_error": "On compounds other than oxides and halides in our tests, it missed measured formation enthalpies by 0.06 eV per atom and volumes by 1.6% on average. Its competing phases and elements may have used any of our builds. Put on one zero, their energies agreed within 0.13 meV per atom in nine of ten, but about one magnetic run in fifty ended in another state."}, "notes": ["A learned potential took the relaxation's first steps, and DFT finished it. No distortion of lower symmetry was looked for, except any that an order of spins or orbitals brings, so the crystal may be unstable against one.", "The values with spin–orbit coupling rest on a further run, with no atom moved. All the others leave it out.", "The hull is built from a list of measured and predicted phases of these elements, in the same method. Most of those were relaxed by a learned potential and then loosely by DFT, which in a few left the potential's cell as it was.", "In our tests the cohesive energies of 22 transition metals missed by 0.4 eV per atom on average, and a compound carries its elements' errors in proportion.", "The states at the Fermi level are averaged over about 0.1 eV.", "The formation energy is relative to hcp Hf and N₂ molecules."], "values": {"formation_energy_eV_per_atom": -1.355, "energy_above_hull_meV_per_atom": 5, "cohesive_energy_eV_per_atom": 7.19, "band_gap_eV": 0.0, "states_at_fermi_level_per_eV_per_atom": 0.38, "unenhanced_sommerfeld_coefficient_mJ_per_K2_per_mol_of_atoms": 0.89, "density_g_per_cm3": 13.41, "volume_Å3_per_atom": 15.32, "magnetic_order": "none", "formation_energy_with_spin_orbit_eV_per_atom": -1.357, "band_gap_with_spin_orbit_eV": 0.0, "states_at_fermi_level_with_spin_orbit_per_eV_per_atom": 0.38, "dimensions_of_bonding": 3, "is_polar": false, "nearest_neighbours_Å": {"Hf–N": 2.23}, "neighbours": {"Hf": "3 N (2 at 2.23 and 1 at 2.25 Å) and 12 Hf at 3.09 to 3.40 Å", "N": "6 Hf (4 at 2.23 and 2 at 2.25 Å) [NHf₆ octahedron]"}, "lowest_mixture_of_other_formulas": [{"formula": "Hf3N2", "space_group": "R-3m", "share_of_atoms": 0.556, "formation_energy_eV_per_atom": -1.608, "structure_is_from": "the Materials Project"}, {"formula": "Hf3N", "space_group": "P6_322", "share_of_atoms": 0.444, "formation_energy_eV_per_atom": -1.051, "structure_is_from": "Alexandria"}], "energy_above_that_mixture_meV_per_atom": 5}, "structure": {"cell": {"a": 5.185, "b": 5.489, "c": 3.229}, "sites": [["Hf", "4g", 0.2689, 0.3227, 0], ["N", "2a", 0, 0, 0]], "relaxed_in": "r²SCAN", "before_relaxation": {"source": "a calculated one from the Open Quantum Materials Database", "space_group": "Pnnm", "cell": {"a": 5.19, "b": 5.498, "c": 3.228}, "sites": [["Hf", "4g", 0.2679, 0.3238, 0], ["N", "2a", 0, 0, 0]]}}, "notes_on_the_results": {"notes": ["Through its 3 N, Hf shares an edge with 1 Hf, and corners with 13 Hf (Hf–N–Hf 89 to 180°).", "Another structure of this formula, one from the Materials Project in space group P4_2/mnm, lies 7 meV per atom above the crystal.", "The relaxed crystal is itself among the listed phases, one from OQMD.", "No lower state came from starting with parallel spins."]}, "run_times": {"relaxation_and_ground_state": ["The learned potential PET-MAD, first guess at the structure, which DFT may not use (6 atoms): 15 s on 4 vCPUs (Intel Xeon).", "r²SCAN single point, 5 runs (6 atoms): from 6 s (350 k-points, light settings) to 15 s (924 k-points) on 4 vCPUs (AMD EPYC), summing to 49 s.", "r²SCAN relaxation (6 atoms, 400 k-points, 6 steps): 14 s on 4 vCPUs (AMD EPYC).", "r²SCAN single point with band energies (6 atoms, 504 k-points, bands at 390 k-points): 8 s on 16 vCPUs (AMD EPYC).", "r²SCAN single point with density of states (6 atoms, 250 k-points, 2,000-point k-mesh for the density of states): 12 s on 4 vCPUs (AMD EPYC).", "r²SCAN+SOC single point with density of states (6 atoms, 250 k-points, 2,000-point k-mesh for the density of states): 22 s on 16 vCPUs (AMD EPYC).", "Together these used 14 vCPU-minutes."]}}